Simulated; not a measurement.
{"step": "TaBr5* + H* → TaBr4* + HBr*", "covered_by": "H*, 21 in the cell, or 13.8 a nm²", "face": "TaSi₂(10-12)", "about": "Part of a network of reactions for the thermal atomic layer deposition of TaSi2 on itself. The slab was cut from the crystal at rev-vdW-DF2's lattice (a = 4.800, c = 6.586 Å), and is 7.6 Å thick, with its lowest 52% of atoms held and Si outermost. In rev-vdW-DF2 it had the lowest surface energy of 24 endings of 6 low-index faces that aren't polar, each in its smallest cell, at chemical potentials midway between those of the film's equilibria with its two neighbouring solids. In rev-vdW-DF2's tests of this slab with Cl, CO and an adatom, a finer k-mesh than the energies' moved an energy of adsorption by up to 0.009 eV (0.6%), a wider cell (where the site was the same) by 0.01 eV (0.7%), and more held layers by 0.06 eV (3.8%), where the percentages are of those energies' mean size.", "method": "Plane-wave PAW DFT in our DFT code. rev-vdW-DF2 made the structures and vibrations, from starts that learned potentials proposed, and r²SCAN+rVV10, optB88-vdW and RPBE are single points on those structures. optB88-vdW is close kin to rev-vdW-DF2, so their agreement shows little. RPBE has no dispersion, so it binds large fragments too weakly, to the slab and to each other. A star marks what is adsorbed. Energies are electronic, with no zero-point energy unless they say so. PET-MAD ran with D3 dispersion. The slab is Ta27Si60, with its lowest 45 atoms held, in a cell of 1.53 nm² by 27.5 Å, with a dipole correction. Its k-mesh is 2×2 shifted for structures and 3×3 shifted for energies, which are extrapolated from a Gaussian smearing of 0.2 eV. Each energy had a search for lower electronic states. rev-vdW-DF2's also tested for a magnet, and the other methods have spin only where it found one. In a bond or a structure the slab's atoms are marked (s) and the layer's (l), and z is from the slab's highest atom under the layer alone. Atoms count as bonded within 1.22 times the sum of their covalent radii plus 0.1 Å, and hollows of different stacking aren't told apart. Wavenumbers are with the slab held still, so by the reduced mass the stretch of a bond to one of its atoms is too low, by up to about half where that atom is much the lighter. The layer is held still too, so the stretch of a heavy atom's bond to one of its light atoms can be several times too low. The layer's copies are spectators, and whatever the equation names is added to them. Every structure has that same count, which stay whole on the slab but are arranged anew, and its energy is taken against the layer alone, as its own search arranged it, which needn't be the lowest way. What is added can squeeze the spectators into the rest of a small cell, which can cost more than on a wide face at this coverage. Only a metal atom that is added, bare or in a complex, may bond to spectators, and not if one of its ligands is their like. Any other bond to one counts as another species, and so as another step. Whether such a layer would form, or last at a process's temperature, isn't tested here. Each reactant and product is at its lowest found, in a cell of its own with the whole layer. But TaBr5* was sought by landing the free molecule, so a lower form may lie behind a barrier. A path may pass through such a form, and the values still count from the given one.", "the_layer_alone_in_rev-vdW-DF2": {"copies_by_their_bonds": {"H to 1 Si and 1 Ta": 13, "H to 1 Si": 7, "H to 2 Ta": 1}}, "search": "The learned potential PET-MAD began 18 scans and 40 guesses with the bonds half made, tried tops in 48 further arrangements of the spectators, and refined the lowest. A further search put DFT's top on the clean face among the spectators. DFT tried only the lowest few paths, and a lower one may exist. Moves between sites, of the spectators too, are taken to be faster than the step.", "known_errors": ["Against 15 barriers of small molecules on Ru, Rh, Ir and NiAl, derived from measurements (three are those of functionals that match molecular beams, one of them RPBE), the mean absolute error was 0.41 eV (46% of the mean size) in rev-vdW-DF2, 0.50 (55%) in r²SCAN+rVV10, 0.35 (39%) in optB88-vdW and 0.16 (18%) in RPBE. On average rev-vdW-DF2 put the 7 from the gas 0.56 eV (77%) too low, the 5 splittings on the surface 0.29 eV (31%) too low and the 3 recombinations 0.28 eV (22%) too high. In rev-vdW-DF2, 29 differences between them of over 0.2 eV (0.87 on average) were 58% off, and 86% had the right sign. So rev-vdW-DF2 missed our pass mark (0.2 eV and 25%, with differences under 50% off and 85% right in sign). RPBE met it. Trends between faces are barely tested. No measured case had a halogen, a precursor or a large ligand, or was on Mo or a silicide.", "In all 26 whole reactions that were checked against tabulated enthalpies (of metal halides, carbonyls and RuO₄), all four methods put the way from the gaseous precursor to the film too far uphill, by a mean 1.6 to 1.9 eV a molecule (47% to 57% of the mean size). Their spread doesn't show this error, and how it's shared among the steps is unknown.", "That check is of clean faces. Among spectators only two values were checked, water's binding among O on Ru and CO's barrier to burning among O on Rh (with 0.44 of a layer, against the measured 0.5), and the mean absolute error was 0.18 eV (20% of the mean size) in rev-vdW-DF2, 0.33 (37%) in r²SCAN+rVV10, 0.18 (21%) in optB88-vdW and 0.27 (30%) in RPBE. These are too few for a pass.", "A lower arrangement may exist. A fragment that is no step's reactant has seldom had such a start.", "Of 161 random states and tops on covered faces, a search twice as long from another seed found one lower by over 0.1 eV for 29 (18%), by 1.12 eV at most, and only a higher one for 25. It found one for 1 of the 2 that had none.", "In 14 random cases with no spin in the narrower cells, VASP's r²SCAN+rVV10 gave the saddles' heights over their two ends within 0.008 eV of this program's on average (1.0% of their mean size), and 0.04 eV at worst."], "outcome": "The top is a saddle that was converged on DFT's forces, with a negative curvature along its mode. DFT relaxations from its two sides gave the structures before and after it. Those could stop at 0.05 eV/Å, so either may be a shelf and no true minimum.", "top_above_the_reactants_eV": {"covered": {"rev-vdW-DF2": 1.46, "r²SCAN+rVV10": 1.53, "optB88-vdW": 1.55, "RPBE": 1.59, "range": "0.13 eV, 8% of their mean size (0.09 eV without RPBE)"}, "clean": {"rev-vdW-DF2": 1.27, "r²SCAN+rVV10": 1.37, "optB88-vdW": 1.22, "RPBE": 1.29}}, "rise_of_the_top_from_the_clean_face_eV": {"rev-vdW-DF2": 1.55, "r²SCAN+rVV10": 1.52, "optB88-vdW": 1.35, "RPBE": 1.12, "range": "0.43 eV, 31% of their mean size (0.20 eV without RPBE)", "signs": "agree"}, "rates": {"about": "By transition-state theory, at kT/h over the highest in free energy of the top and the two sides, with no tunnelling, diffusion or count of equivalent paths. Where two fragments meet, a constant is per site, and is to be multiplied by both coverages. The adsorbate's atoms vibrate harmonically on a rigid slab, with imaginary modes and those under 50 cm⁻¹ raised to that, which understates the entropy of what is loosely bound. They leave out the layer's own vibrations and the entropy of its arrangements. The products apart have no energy here, so no rise to them is counted.", "°C": [200, 300, 400], "forward": {"rev-vdW-DF2_zero_point_change_to_the_top_eV": -0.04, "rev-vdW-DF2_prefactor_over_the_top_at_300_°C_per_s": "1.9e+13", "log10_rate_constant_per_s": {"rev-vdW-DF2": [-1.9, 0.8, 2.7], "r²SCAN+rVV10": [-2.7, 0.2, 2.2], "optB88-vdW": [-2.9, 0.0, 2.0], "RPBE": [-3.3, -0.4, 1.7], "range": [1.4, 1.2, 1.0], "range_without_RPBE": [1.0, 0.8, 0.7]}}}, "in_rev-vdW-DF2": {"apart": {"TaBr5*": "no bond to the slab; Ta to a spectator's H", "H*": "H to 1 Si and 1 Ta"}, "along_the_path": {"before": {"eV_against_the_top_on_the_structures_mesh": -0.78, "parting_Ta1–Br4_Å": 2.49, "forming_Br4–H7_Å": 2.86, "bonded": "Ta to 1 Si; H to 1 Si"}, "top": {"eV_against_the_top_on_the_structures_mesh": 0.0, "parting_Ta1–Br4_Å": 3.57, "forming_Br4–H7_Å": 1.46, "bonded": "Ta to 1 Si"}, "after": {"eV_against_the_top_on_the_structures_mesh": -0.28, "parting_Ta1–Br4_Å": 5.25, "forming_Br4–H7_Å": 1.45, "bonded": "Ta to 1 Si"}}, "at_the_top": {"bonds_to_the_slab_Å": {"Ta1–Si(s)": [2.73]}, "own_bonds_Å": {"Ta1–Br2": 2.41, "Ta1–Br3": 2.46, "Ta1–Br5": 2.46, "Ta1–Br6": 2.48, "Br4–H7": 1.46}, "bader_charge_e": 0.08, "bader_charges_e": {"Ta1": 1.88, "Br2": -0.42, "Br3": -0.46, "Br4": -0.15, "Br5": -0.45, "Br6": -0.45, "H7": 0.13}, "work_function_eV": {"the_layer_alone": 4.7, "with_it": 4.93}, "wavenumbers_cm-1": "36i 16 20 31 37 52 56 62 64 69 83 86 98 111 207 225 233 245 264 297 2273", "to_the_nearest_spectators_Å": ["H7–H(l) 2.01", "Br5–H(l) 2.68", "Br4–H(l) 2.79"], "structure_Å": "Ta1 0.00 0.00 2.47; Br2 0.25 2.37 2.81; Br3 -2.43 -0.38 2.47; Br4 -0.38 -3.55 2.48; Br5 2.36 -0.59 2.05; Br6 0.19 -0.95 4.76; H7 -0.76 -3.95 1.13; Si(s) -0.27 -0.25 -0.23; H(l) -1.32 -5.23 -0.31; H(l) 1.86 -1.71 -0.33; H(l) 1.75 -3.66 0.68"}}, "notes": ["TaBr5* is bound differently on the clean face (Ta to 4 Si and 2 Ta; Br to 1 Si (×2); Br to 1 Ta (×2)), so the two faces' values are of unlike states."], "doubts": ["Some of these results are doubtful; see the notes after them."], "notes_on_the_results": {"doubts": ["On PET-MAD 12 of 112 starts of TaBr5* broke up, so it may split where it reaches the slab, as most of those starts put it in a ready hole in the layer. Its state is only the lowest that stayed whole.", "In rev-vdW-DF2 1 of 4 starts of TaBr5* on the clean face didn't stay as they were. The lowest of those became TaBr4* + Br*, 0.38 eV above the given state, which may be short-lived.", "H*, with the layer, moves an atom of the slab by about 0.98 Å, so it doesn't simply lie on the face as that was cut."]}, "run_times": ["a search for a fragment's layers with the learned potential PET-MAD (123 atoms): 3,215 s on 16 vCPUs (AMD EPYC).", "anneals by molecular dynamics, and relaxations with a learned potential, and not DFT (108 atoms): 115 s on one shared H100.", "relaxations with a learned potential, and not DFT (108 atoms): 1 s on one shared H100.", "rev-vdW-DF2 relaxation of a slab in our DFT code, 5 runs (108 atoms): 78 to 172 s each on 16 vCPUs (AMD EPYC, Intel Xeon).", "rev-vdW-DF2 single point on a slab in our DFT code, with a search for lower electronic states, 4 runs (108 to 115 atoms): 32 to 828 s each on 16 vCPUs (AMD EPYC, Intel Xeon).", "a search for a fragment's poses with the learned potential PET-MAD (93 atoms): 1,384 s on 16 vCPUs (AMD EPYC).", "a search for a step's saddles with the learned potential PET-MAD, 3 runs (94 to 115 atoms): 1,491 to 4,711 s each on 16 vCPUs (AMD EPYC, Intel Xeon).", "a search for a fragment's poses among spectators with the learned potential PET-MAD (114 atoms): 2,589 s on 16 vCPUs (Intel Xeon).", "rev-vdW-DF2 search for a saddle and its ends in our DFT code, with the learned potential PET-MAD choosing the steps, 2 runs (115 atoms): 1,177 to 9,014 s each on 16 vCPUs (Intel Xeon).", "r²SCAN+rVV10 single point on a slab in our DFT code, with a search for lower electronic states, 2 runs (108 to 115 atoms): 228 to 349 s each on 16 vCPUs (AMD EPYC, Intel Xeon).", "optB88-vdW single point on a slab in our DFT code, with a search for lower electronic states, 2 runs (108 to 115 atoms): 122 to 155 s each on 16 vCPUs (Intel Xeon).", "RPBE single point on a slab in our DFT code, with a search for lower electronic states, 2 runs (108 to 115 atoms): 64 to 147 s each on 16 vCPUs (AMD EPYC, Intel Xeon).", "rev-vdW-DF2 force constants of an adsorbate by finite differences in our DFT code, 2 runs (115 atoms): 501 to 992 s each on 16 vCPUs (Intel Xeon)."]}